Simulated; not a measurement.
{"material": "amorphous SiO₂/largely crystalline HfO₂ with an oxide layer of 50% Lu and 50% Ti", "family": "dipole layers between amorphous silica and largely crystalline hafnia", "design": {"dopant": "Lu", "codopant": "Ti", "share": 50}, "added_cations_1e14_per_cm2": {"Lu": 3.63, "Ti": 3.63}, "method": "Learned potentials made this structure. NEP89 quenched the two films, and PET-MAD relaxed them, and then, with every mass set to 25 u, melted the middle of the stack at 5000 K, held it at 3200 K for 4.5 ps, cooled it to 1400 K in 9 ps and then to 100 K, and relaxed it. r²SCAN at 500 eV (PAW, Γ point, dipole correction) then relaxed it for up to 12 steps, towards 0.12 eV/Å. Atoms tagged 0 stayed where the potentials put them, and those tagged 2 moved as one body. The undoped stacks' and crystalline oxides' values were calculated beforehand in the DFT code, with the same PAW files. A threshold shift is the vacuum step of a blank, which is the same stack with a layer of HfO₂, less this stack's.", "check_against_measurements": "This method missed its check: for six elements, differences between mean shifts were 0.32 V off, where 0.25 was allowed and predicting no change gives 0.44. That supports a large change's direction, and not its size. The other quantities are unchecked. No measured shift was compared for Lu. Measured with Ti alone, in other stacks: about +0.25 V for 1 nm of its oxide (Maeng et al., Applied Physics Letters 96, 082905, 2010).", "limits": "There is no silicon channel, gate metal or fixed charge, and the layer was put at the interface by hand. The potentials have no explicit long-range electrostatics. PET-MAD's energies favour large dipoles more than r²SCAN's do, so it probably exaggerates differences between layers. The slab's free faces can set its gap. The melt's height is fixed by an assumed volume for each oxide, which the added thickness mostly repeats.", "note": "This is one small glass. Its step scatters from glass to glass by 0.6 to 1.2 V, depending on the layer, so only the mean of many is a prediction. A state's shares are as the DFT code divides it among the atoms, and another division would give other shares.", "zero_of_the_shifts": "The blank only adds HfO₂ to HfO₂, which should shift nothing, yet its vacuum step lies 0.26 ± 0.05 V from that of the stack with no layer, for an unknown cause. So the zero of these shifts is unsure by about that much, and those from the blank were mostly more negative than the measured ones. This layer's mean shift is negative from the blank and positive from the stack with no layer, so the calculation doesn't show which way it moves a threshold.", "threshold_shift_of_all_cells_V": {"mean": -0.128, "standard_error": 0.069, "cells": 127, "mean_from_the_stack_with_no_layer": 0.135}, "r2SCAN": {"vacuum_step_hafnia_less_silica_eV": -1.94, "slab_gap_eV": 3.318, "highest_filled_state_shares": {"Si": 0.0, "O": 0.89, "Hf": 0.02, "Lu": 0.08, "Ti": 0.01}, "lowest_empty_state_shares": {"Si": 0.01, "O": 0.2, "Hf": 0.04, "Lu": 0.0, "Ti": 0.75}, "threshold_shift_V": 0.099, "largest_force_left_eV_per_angstrom": 0.061, "dopants": {"Lu": {"effective_coordination_number": 5.2, "oxygen_bond_angstrom": 2.218, "share_of_its_oxygens_on_Si": 0.45, "share_of_its_oxygens_on_Hf": 0.75}, "Ti": {"effective_coordination_number": 4.15, "oxygen_bond_angstrom": 1.85, "share_of_its_oxygens_on_Si": 0.31, "share_of_its_oxygens_on_Hf": 0.62}}, "Si_O_Si_bridges": 40, "oxygens_on_one_Si": 16, "O_O_bonds": 0}, "structure_from_the_learned_potentials": {"cell_angstrom": [10.5, 10.5, 29.0], "elements": "Si O O O O Si Si O O O Si O Si O O Si Si O Si Si O O O O O O O Si O O Si O O O O O O O Si O Si Si O O Si O Si O O O O Si O O O O Si O O O Si O O Si O O Si O O Si Si Si O O O O Hf O O Hf Hf O O O O O Hf O O O O O Hf O O O Hf O O O O O O Hf O O Hf Hf Hf O O O O O Hf O O Hf Hf Hf O O Hf O O Hf O O O O Hf Hf O O Hf O Hf O Hf Hf O Hf Hf O O O O O O Lu O O Lu O Lu O O Ti O Ti Lu O Ti O O Ti", "tags": "1111101001001000110101010100110100111100100110101001001000011110010110111121112112111211121211222122111121221212211111122222212121221122221222221111111111111111111111", "positions_angstrom": [[9.174, 1.51, 16.57], [7.409, 0.804, 13.056], [4.067, 7.902, 11.929], [9.07, 6.778, 15.039], [8.14, 3.55, 14.578], [1.683, 9.349, 5.875], [9.317, 6.562, 9.567], [3.358, 4.165, 8.47], [4.925, 0.256, 5.632], [8.528, 7.334, 10.758], [9.61, 0.079, 6.059], [5.833, 0.377, 8.099], [4.914, 2.399, 10.709], [0.012, 7.313, 8.751], [5.95, 8.423, 5.303], [5.747, 9.278, 8.369], [7.902, 1.878, 9.904], [0.358, 4.54, 15.444], [7.364, 8.308, 6.147], [5.787, 0.812, 13.294], [2.105, 6.207, 7.718], [9.806, 5.131, 10.152], [8.967, 1.576, 5.881], [5.869, 3.399, 16.525], [4.511, 8.769, 7.424], [5.418, 8.745, 9.851], [7.072, 8.589, 7.73], [4.584, 9.181, 5.829], [9.247, 0.47, 17.857], [5.165, 9.834, 13.39], [1.116, 0.447, 8.18], [10.042, 1.643, 13.329], [8.209, 4.13, 6.571], [3.106, 8.949, 5.152], [9.003, 2.727, 10.892], [2.515, 5.408, 12.842], [8.325, 0.405, 10.323], [2.466, 2.906, 15.735], [8.014, 2.541, 6.803], [8.266, 6.064, 8.472], [7.472, 6.547, 11.746], [0.682, 6.831, 7.346], [0.907, 7.991, 6.268], [7.337, 7.318, 13.168], [8.851, 0.592, 13.801], [1.533, 2.036, 8.165], [7.45, 7.017, 14.765], [8.243, 2.182, 8.375], [1.757, 5.27, 10.346], [2.145, 10.183, 7.187], [6.48, 2.259, 6.395], [4.055, 8.643, 13.368], [10.131, 0.107, 7.616], [10.202, 5.732, 6.69], [7.327, 0.196, 20.224], [7.892, 6.78, 5.978], [8.597, 5.654, 6.922], [3.987, 2.076, 7.205], [8.492, 9.428, 5.739], [0.183, 4.276, 12.347], [1.231, 5.562, 11.876], [3.837, 6.549, 9.597], [2.51, 9.197, 13.677], [5.31, 1.259, 6.836], [0.48, 10.253, 5.181], [3.741, 1.874, 9.721], [3.064, 2.584, 8.403], [1.001, 0.092, 9.758], [6.048, 6.47, 11.022], [2.675, 5.5, 9.038], [4.798, 7.402, 10.568], [9.323, 4.238, 11.402], [0.256, 2.408, 19.356], [5.738, 8.2, 18.313], [1.992, 9.287, 22.035], [4.424, 3.876, 11.146], [4.014, 9.51, 18.376], [3.802, 5.366, 20.219], [8.99, 9.287, 22.033], [0.973, 2.894, 14.378], [2.54, 8.844, 15.672], [3.742, 8.961, 23.847], [6.767, 8.086, 15.752], [4.282, 7.785, 14.737], [0.056, 10.443, 20.153], [1.987, 1.314, 21.833], [8.858, 4.827, 16.008], [5.058, 4.35, 13.806], [3.829, 0.265, 20.171], [5.491, 4.035, 22.033], [7.459, 2.698, 19.581], [8.992, 4.039, 22.036], [5.287, 6.712, 19.722], [0.527, 9.237, 16.13], [3.74, 1.268, 23.787], [0.24, 6.52, 23.798], [3.742, 10.4, 22.317], [3.627, 7.846, 17.096], [7.241, 6.519, 23.793], [1.992, 4.039, 22.032], [10.207, 5.289, 17.642], [9.171, 8.005, 18.846], [4.996, 3.072, 18.974], [5.694, 1.416, 19.766], [0.244, 3.709, 23.846], [1.529, 7.014, 15.277], [5.491, 7.815, 23.423], [0.24, 10.402, 22.318], [6.582, 4.053, 18.296], [7.24, 3.709, 23.848], [1.928, 9.893, 18.565], [0.24, 8.963, 23.846], [8.989, 1.315, 21.836], [5.303, 5.762, 17.9], [2.143, 6.374, 19.674], [0.174, 1.873, 16.084], [2.312, 5.173, 17.881], [8.987, 1.383, 19.746], [9.047, 6.156, 19.308], [8.99, 7.815, 23.424], [8.992, 6.566, 21.839], [3.742, 6.519, 23.795], [5.49, 2.563, 23.423], [5.488, 1.314, 21.837], [0.24, 1.269, 23.79], [1.833, 1.057, 19.731], [7.239, 8.96, 23.848], [0.308, 5.547, 20.195], [5.489, 6.562, 21.84], [7.123, 5.549, 20.074], [8.991, 2.564, 23.422], [1.99, 7.816, 23.427], [7.906, 5.506, 17.69], [5.364, 0.497, 18.061], [0.241, 5.154, 22.324], [5.492, 9.285, 22.031], [3.742, 5.153, 22.322], [7.242, 1.268, 23.794], [0.053, 9.251, 18.092], [7.242, 5.151, 22.321], [1.99, 6.566, 21.842], [1.991, 2.564, 23.419], [7.242, 10.402, 22.32], [3.741, 3.71, 23.847], [2.459, 2.671, 13.073], [5.538, 1.755, 14.602], [6.413, 2.46, 10.111], [1.141, 7.422, 18.154], [0.472, 6.923, 12.204], [10.144, 0.46, 11.255], [6.817, 5.609, 15.305], [3.582, 7.887, 19.769], [0.077, 7.983, 13.95], [8.559, 2.92, 17.128], [1.152, 3.29, 17.526], [9.543, 9.736, 13.161], [8.041, 5.028, 12.019], [6.34, 3.557, 14.784], [8.489, 0.661, 15.379], [1.184, 6.108, 16.813], [4.154, 1.936, 16.688], [2.659, 2.061, 18.287], [5.366, 7.245, 16.699], [5.024, 1.486, 12.034], [3.494, 10.376, 16.483], [3.643, 3.997, 12.776]]}, "structure_after_r2SCAN": {"cell_angstrom": [10.5, 10.5, 29.0], "elements": "Si O O O O Si Si O O O Si O Si O O Si Si O Si Si O O O O O O O Si O O Si O O O O O O O Si O Si Si O O Si O Si O O O O Si O O O O Si O O O Si O O Si O O Si O O Si Si Si O O O O Hf O O Hf Hf O O O O O Hf O O O O O Hf O O O Hf O O O O O O Hf O O Hf Hf Hf O O O O O Hf O O Hf Hf Hf O O Hf O O Hf O O O O Hf Hf O O Hf O Hf O Hf Hf O Hf Hf O O O O O O Lu O O Lu O Lu O O Ti O Ti Lu O Ti O O Ti", "tags": "1111101001001000110101010100110100111100100110101001001000011110010110111121112112111211121211222122111121221212211111122222212121221122221222221111111111111111111111", "positions_angstrom": [[9.508, 1.025, 16.484], [7.414, 0.566, 13.059], [4.009, 7.811, 11.825], [9.077, 6.39, 15.042], [8.011, 3.381, 14.599], [1.683, 9.349, 5.875], [9.343, 6.504, 9.558], [3.358, 4.165, 8.47], [4.925, 0.256, 5.632], [8.579, 7.235, 10.796], [9.61, 0.079, 6.059], [5.833, 0.377, 8.099], [4.938, 2.315, 10.718], [0.012, 7.313, 8.751], [5.95, 8.423, 5.303], [5.747, 9.278, 8.369], [7.907, 1.796, 9.878], [0.438, 4.09, 15.43], [7.364, 8.308, 6.147], [5.793, 0.634, 13.255], [2.105, 6.207, 7.718], [9.822, 5.036, 10.063], [8.967, 1.576, 5.881], [5.937, 3.039, 16.701], [4.511, 8.769, 7.424], [5.44, 8.722, 9.846], [7.072, 8.589, 7.73], [4.584, 9.181, 5.829], [9.469, 0.059, 17.821], [5.127, 9.682, 13.349], [1.116, 0.447, 8.18], [10.03, 1.408, 13.291], [8.209, 4.13, 6.571], [3.106, 8.949, 5.152], [9.02, 2.61, 10.858], [2.519, 5.243, 12.855], [8.299, 0.3, 10.255], [2.611, 2.602, 15.661], [8.014, 2.541, 6.803], [8.266, 6.064, 8.472], [7.497, 6.416, 11.728], [0.682, 6.831, 7.346], [0.907, 7.991, 6.268], [7.356, 7.065, 13.213], [8.864, 0.327, 13.757], [1.533, 2.036, 8.165], [7.48, 6.734, 14.798], [8.243, 2.182, 8.375], [1.774, 5.263, 10.347], [2.145, 10.183, 7.187], [6.48, 2.259, 6.395], [4.031, 8.482, 13.281], [10.131, 0.107, 7.616], [10.202, 5.732, 6.69], [7.518, -0.185, 20.224], [7.892, 6.78, 5.978], [8.597, 5.654, 6.922], [3.987, 2.076, 7.205], [8.492, 9.428, 5.739], [0.196, 4.155, 12.261], [1.245, 5.443, 11.886], [3.886, 6.505, 9.533], [2.488, 8.99, 13.683], [5.31, 1.259, 6.836], [0.48, 10.253, 5.181], [3.734, 1.87, 9.729], [3.064, 2.584, 8.403], [1.029, 0.039, 9.742], [6.076, 6.432, 10.998], [2.675, 5.5, 9.038], [4.83, 7.353, 10.511], [9.352, 4.131, 11.313], [0.42, 2.041, 19.37], [5.913, 7.933, 18.345], [2.176, 8.946, 22.03], [4.519, 3.79, 11.233], [4.138, 9.174, 18.31], [4.005, 5.075, 20.231], [9.175, 8.946, 22.028], [1.105, 2.506, 14.344], [2.662, 8.428, 15.617], [3.927, 8.62, 23.843], [6.889, 7.887, 15.765], [4.312, 7.552, 14.577], [0.237, 10.077, 20.154], [2.172, 0.974, 21.828], [8.975, 4.423, 16.037], [4.947, 4.171, 14.01], [4.0, -0.118, 20.154], [5.675, 3.694, 22.028], [7.636, 2.269, 19.358], [9.176, 3.698, 22.032], [5.436, 6.506, 19.777], [0.584, 8.81, 16.126], [3.925, 0.927, 23.783], [0.424, 6.179, 23.793], [3.927, 10.059, 22.312], [3.835, 7.477, 17.021], [7.426, 6.178, 23.788], [2.177, 3.698, 22.027], [10.353, 5.014, 17.612], [9.352, 7.563, 18.848], [5.079, 2.737, 19.348], [5.866, 1.009, 19.748], [0.428, 3.368, 23.842], [1.598, 6.641, 15.248], [5.675, 7.474, 23.418], [0.425, 10.061, 22.313], [6.503, 3.775, 18.499], [7.424, 3.368, 23.844], [2.069, 9.552, 18.536], [0.425, 8.622, 23.842], [9.173, 0.974, 21.832], [5.432, 5.506, 18.005], [2.319, 5.977, 19.644], [0.52, 1.242, 15.944], [2.441, 4.753, 17.88], [9.163, 0.996, 19.712], [9.203, 5.724, 19.308], [9.175, 7.474, 23.419], [9.177, 6.225, 21.834], [3.927, 6.178, 23.79], [5.675, 2.222, 23.418], [5.673, 0.973, 21.832], [0.425, 0.928, 23.785], [2.012, 0.711, 19.706], [7.424, 8.619, 23.843], [0.485, 5.17, 20.18], [5.673, 6.221, 21.835], [7.258, 5.199, 20.108], [9.176, 2.223, 23.418], [2.175, 7.475, 23.422], [8.043, 4.939, 17.747], [5.45, 0.201, 18.007], [0.426, 4.813, 22.319], [5.676, 8.944, 22.026], [3.926, 4.812, 22.317], [7.426, 0.927, 23.789], [0.222, 8.836, 18.09], [7.426, 4.81, 22.317], [2.174, 6.225, 21.838], [2.176, 2.223, 23.414], [7.427, 10.061, 22.315], [3.925, 3.369, 23.842], [2.488, 2.462, 12.943], [5.535, 1.548, 14.59], [6.425, 2.375, 10.109], [1.386, 7.066, 18.12], [0.488, 6.794, 12.247], [10.114, 0.25, 11.208], [6.687, 5.464, 15.474], [3.7, 7.558, 19.717], [0.053, 7.749, 14.039], [9.144, 2.525, 16.979], [1.21, 2.884, 17.463], [9.542, 9.474, 13.123], [8.049, 4.886, 11.932], [6.255, 3.363, 14.93], [8.602, 0.323, 15.352], [1.349, 5.736, 16.8], [4.225, 1.515, 16.564], [2.792, 1.694, 18.221], [5.587, 6.929, 16.729], [5.066, 1.346, 12.003], [3.576, 9.985, 16.439], [3.651, 3.843, 12.815]]}, "run_times": ["melt and quench of 2 cells with the learned potential PET-MAD, 64 runs (166 atoms): 2,174 to 5,168 s each on 4 vCPUs (AMD EPYC, Intel Xeon).", "r²SCAN relaxation, 128 runs (166 atoms): 127 to 1,199 s each on 16 vCPUs (AMD EPYC, Intel Xeon).", "HSE06 single point, 3 runs (166 atoms): 508 to 997 s each on 16 vCPUs (AMD EPYC, Intel Xeon)."]}